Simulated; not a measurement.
{"material": "amorphous Si₀.₉La₀.₁O₁.₄₂N₀.₃₅ on GaAs", "family": "amorphous insulators on silicon, germanium and other cubic channels", "design": {"channel": "GaAs", "host": "Si", "guest": "La", "share": 0.1, "nitrogen": 0.2}, "what": "one periodic stack of amorphous Si₀.₉La₀.₁O₁.₄₂N₀.₃₅ and GaAs(001), with two interfaces", "formula": "Ga48La5As40N21O84Si48", "method": "A stack is periodic, with two abrupt interfaces on GaAs(001), and has no native oxide, interlayer, hydrogen or fixed charge. Both of the channel's faces end in Ga. The insulator has just enough extra anions to take the electrons of the faces' cut bonds. The insulator was melted and quenched between the faces by the learned potential PET-MAD, with every mass set to 25 u, under restraints that keep the channel whole, its back bonds free of anions, the anions apart and the film unpolarised. Then r²SCAN relaxed it for up to about eight steps at one k-point, with the channel's inner planes held, and lined up the two sides by the potentials at their atoms. The insulator's edges are medians over 6 cells of the glass alone, which PET-MAD quenched and r²SCAN relaxed. They are from PBE0 with 1/ε∞ of exact exchange, in one snapshot of PET-MAD's zero-point and 300 K vibrations. The channel's edges are HSE06's at r²SCAN's lattice, with the valence edge raised as spin–orbit coupling raises r²SCAN's. The code is our DFT code, but for the channel's lattice and spin–orbit shift and the glass's ε∞, which are VASP's.", "check_against_measurements": {"summary": "This method failed its check, against internal photoemission from one group on 12 channels and photoemission from seven groups on silicon. Between channels, a change in the insulator's conduction edge over the channel's valence edge was 0.68 eV off (root mean square), where 0.5 was allowed and predicting no change gives 0.70. A change of insulator was 0.69 eV off for electrons, against 0.64, and 0.87 for holes, against 0.92. Without silica, both were about twice as far off as predicting no change. Against internal photoemission, the conduction edges of insulators other than silica lay 0.5 eV too low on silicon, on average, and 0.5 eV too high on germanium. Barriers for holes were 0.7 eV too high on average, and Al₂O₃'s and HfO₂'s on silicon 0.9 to 2.3 eV too high. Nine of the alloy channels weren't compared, SiGe among them. The channel's gap, which the barrier for electrons subtracts, is unchecked, as are the density, the permittivity and the bonds.", "properties": {}}, "caveats": ["The potential feels no long-range field, and it sets where the ions near the interface end up, and so the interface's dipole. Melting eight pairs again in r²SCAN moved their mean barriers by up to 0.7 eV, and the standard errors leave that out.", "A stack has a gap if r²SCAN gives it over 0.3 eV at its one k-point. The others are averaged in, and the mean is unsound if they are the majority.", "By our own rule, a cell is partly crystallised if its cations' strongest Bragg peak is over half a perfect crystal's. Glassy ones have 0.15 to 0.4 of it, and some lie between.", "The hybrid's gaps of these glasses can miss those of real films by about 2 eV either way. Silica's is 9.9 eV against a measured 8.9 (Afanas'ev and Stesmans, 2000)."], "this_stack": {"electron_barrier_ev": 2.98, "hole_barrier_ev": 2.759, "r2scan_gap_at_one_k_point_ev": 0.067}, "mean_of_all_stacks": {"electron_barrier_ev": 3.13, "hole_barrier_ev": 2.609, "percent_with_a_gap": 80.0}, "partly_crystallised": false, "strongest_bragg_peak_of_the_cations": 0.173, "mean_atom_of_the_channel_faces": {"bonds_to_insulator_anions": 2.125, "bonds_to_insulator_cations": 0.375, "bonds_along_the_face": 0.0, "share_with_under_four_bonds": 0.125}, "largest_force_left_ev_angstrom": 0.071, "quench_ps": 13.8, "structure_from_learned_potential": {"lattice_angstrom": [[11.336, 0.0, 0.0], [0.0, 11.336, 0.0], [0.0, 0.0, 33.488]], "sites_fractional": [["Ga", 0.0153, 0.0154, 0.4193], ["Ga", 0.2454, 0.2193, 0.4114], ["Ga", 0.0215, 0.5015, 0.4212], ["Ga", 0.2229, 0.7449, 0.4278], ["Ga", 0.58, 0.0248, 0.4247], ["Ga", 0.7298, 0.2577, 0.4271], ["Ga", 0.5191, 0.5203, 0.4268], ["Ga", 0.8137, 0.8193, 0.441], ["As", 0.1336, 0.3722, 0.3778], ["As", 0.3929, 0.1061, 0.3787], ["As", 0.1312, 0.8793, 0.3792], ["As", 0.3745, 0.6342, 0.3859], ["As", 0.6331, 0.3934, 0.3806], ["As", 0.8724, 0.1383, 0.3831], ["As", 0.6515, 0.8705, 0.3804], ["As", 0.8795, 0.6353, 0.3879], ["Ga", 0.9979, 0.2513, 0.3379], ["Ga", 0.2556, 0.0009, 0.3367], ["Ga", 0.9994, 0.7488, 0.3402], ["Ga", 0.259, 0.5077, 0.339], ["Ga", 0.504, 0.2558, 0.3399], ["Ga", 0.757, 0.0061, 0.3381], ["Ga", 0.5033, 0.7549, 0.341], ["Ga", 0.7612, 0.5124, 0.3399], ["As", 0.125, 0.125, 0.2962], ["As", 0.375, 0.375, 0.2962], ["As", 0.125, 0.625, 0.2962], ["As", 0.375, 0.875, 0.2962], ["As", 0.625, 0.125, 0.2962], ["As", 0.875, 0.375, 0.2962], ["As", 0.625, 0.625, 0.2962], ["As", 0.875, 0.875, 0.2962], ["Ga", 0.0, 0.0, 0.2539], ["Ga", 0.25, 0.25, 0.2539], ["Ga", 0.0, 0.5, 0.2539], ["Ga", 0.25, 0.75, 0.2539], ["Ga", 0.5, 0.0, 0.2539], ["Ga", 0.75, 0.25, 0.2539], ["Ga", 0.5, 0.5, 0.2539], ["Ga", 0.75, 0.75, 0.2539], ["As", 0.125, 0.375, 0.2116], ["As", 0.375, 0.125, 0.2116], ["As", 0.125, 0.875, 0.2116], ["As", 0.375, 0.625, 0.2116], ["As", 0.625, 0.375, 0.2116], ["As", 0.875, 0.125, 0.2116], ["As", 0.625, 0.875, 0.2116], ["As", 0.875, 0.625, 0.2116], ["Ga", 0.0, 0.25, 0.1693], ["Ga", 0.25, 0.0, 0.1693], ["Ga", 0.0, 0.75, 0.1693], ["Ga", 0.25, 0.5, 0.1693], ["Ga", 0.5, 0.25, 0.1693], ["Ga", 0.75, 0.0, 0.1693], ["Ga", 0.5, 0.75, 0.1693], ["Ga", 0.75, 0.5, 0.1693], ["As", 0.125, 0.125, 0.1269], ["As", 0.375, 0.375, 0.1269], ["As", 0.125, 0.625, 0.1269], ["As", 0.375, 0.875, 0.1269], ["As", 0.625, 0.125, 0.1269], ["As", 0.875, 0.375, 0.1269], ["As", 0.625, 0.625, 0.1269], ["As", 0.875, 0.875, 0.1269], ["Ga", 0.9979, 0.9965, 0.084], ["Ga", 0.2459, 0.2495, 0.089], ["Ga", 0.9869, 0.5154, 0.0819], ["Ga", 0.2481, 0.7503, 0.0845], ["Ga", 0.5057, 0.995, 0.0837], ["Ga", 0.7446, 0.2562, 0.0861], ["Ga", 0.496, 0.5069, 0.0849], ["Ga", 0.7509, 0.7525, 0.08], ["As", 0.1151, 0.3648, 0.0495], ["As", 0.3599, 0.1151, 0.0482], ["As", 0.105, 0.8521, 0.0427], ["As", 0.3799, 0.6342, 0.0415], ["As", 0.6181, 0.379, 0.0424], ["As", 0.8635, 0.1293, 0.0468], ["As", 0.63, 0.8933, 0.0341], ["As", 0.8549, 0.624, 0.0343], ["Ga", 0.0064, 0.2304, 0.005], ["Ga", 0.2239, 0.9941, 0.0105], ["Ga", 0.9342, 0.7824, 0.9868], ["Ga", 0.2415, 0.4928, 0.0132], ["Ga", 0.4568, 0.2678, 0.0142], ["Ga", 0.7649, 0.0328, 0.9893], ["Ga", 0.5326, 0.7398, 0.9946], ["Ga", 0.6885, 0.4864, 0.982], ["Si", 0.6635, 0.92, 0.5083], ["O", 0.5709, 0.4172, 0.7239], ["Si", 0.5363, 0.2782, 0.7281], ["Si", 0.8146, 0.6733, 0.7677], ["O", 0.3419, 0.3794, 0.9863], ["La", 0.9043, 0.478, 0.8814], ["O", 0.6692, 0.5987, 0.6805], ["O", 0.4008, 0.8891, 0.626], ["N", 0.8219, 0.9738, 0.6035], ["Si", 0.0332, 0.5578, 0.6385], ["Si", 0.8043, 0.652, 0.6773], ["Si", 0.5368, 0.6911, 0.7712], ["Si", 0.4066, 0.0711, 0.8705], ["O", 0.1046, 0.5289, 0.9873], ["La", 0.6944, 0.2863, 0.8278], ["O", 0.1596, 0.5391, 0.7696], ["O", 0.8107, 0.4287, 0.5997], ["O", 0.5058, 0.6327, 0.8155], ["O", 0.317, 0.2831, 0.6067], ["Si", 0.8458, 0.9038, 0.648], ["O", 0.1778, 0.1809, 0.5268], ["O", 0.0374, 0.6478, 0.5176], ["O", 0.5061, 0.2423, 0.5172], ["O", 0.3138, 0.6199, 0.8839], ["Si", 0.3164, 0.8721, 0.5027], ["La", 0.3266, 0.7792, 0.8237], ["O", 0.3334, 0.2235, 0.4656], ["Si", 0.5264, 0.7178, 0.493], ["La", 0.4588, 0.0445, 0.7784], ["O", 0.9594, 0.8386, 0.5485], ["N", 0.6612, 0.6506, 0.9688], ["O", 0.9944, 0.0618, 0.5569], ["N", 0.4519, 0.7199, 0.9428], ["O", 0.4701, 0.62, 0.7334], ["O", 0.5412, 0.9618, 0.6947], ["O", 0.0879, 0.9826, 0.9229], ["O", 0.4424, 0.6311, 0.5188], ["N", 0.1856, 0.2428, 0.6784], ["N", 0.5372, 0.4708, 0.9479], ["Si", 0.662, 0.0427, 0.7026], ["N", 0.6148, 0.1884, 0.6958], ["Si", 0.342, 0.1448, 0.6071], ["O", 0.0627, 0.9973, 0.7455], ["Si", 0.5969, 0.5568, 0.7194], ["O", 0.1419, 0.609, 0.4454], ["N", 0.2945, 0.0567, 0.7299], ["Si", 0.2857, 0.9058, 0.5959], ["Si", 0.8178, 0.2554, 0.9363], ["O", 0.5863, 0.6176, 0.8859], ["Si", 0.709, 0.0742, 0.6044], ["Si", 0.4228, 0.3817, 0.9451], ["Si", 0.8483, 0.4073, 0.6462], ["O", 0.8278, 0.3157, 0.4653], ["Si", 0.1088, 0.818, 0.6581], ["N", 0.8977, 0.5436, 0.661], ["O", 0.0108, 0.5367, 0.591], ["O", 0.5384, 0.3202, 0.628], ["Si", 0.0082, 0.2566, 0.7984], ["O", 0.9851, 0.89, 0.6573], ["N", 0.4073, 0.4782, 0.5788], ["O", 0.9351, 0.9192, 0.4505], ["O", 0.0676, 0.1277, 0.8143], ["O", 0.8613, 0.4601, 0.5267], ["O", 0.8363, 0.7295, 0.486], ["N", 0.3867, 0.1071, 0.6545], ["Si", 0.3028, 0.1612, 0.6941], ["La", 0.251, 0.439, 0.7099], ["Si", 0.1233, 0.4384, 0.8004], ["O", 0.5068, 0.4215, 0.8395], ["Si", 0.1971, 0.9474, 0.7363], ["Si", 0.092, 0.2974, 0.6441], ["O", 0.6232, 0.7869, 0.5207], ["N", 0.8886, 0.1749, 0.7766], ["N", 0.9896, 0.3881, 0.8238], ["O", 0.5102, 0.0628, 0.9059], ["O", 0.1798, 0.859, 0.6974], ["Si", 0.4818, 0.2629, 0.4699], ["O", 0.0998, 0.0901, 0.9915], ["O", 0.8573, 0.6917, 0.7209], ["O", 0.969, 0.267, 0.5276], ["O", 0.8046, 0.3918, 0.9549], ["Si", 0.4431, 0.3164, 0.8658], ["N", 0.898, 0.943, 0.9709], ["Si", 0.5437, 0.1288, 0.5427], ["O", 0.9804, 0.6837, 0.9441], ["O", 0.563, 0.2356, 0.7726], ["O", 0.3073, 0.0134, 0.4953], ["O", 0.1785, 0.8367, 0.6166], ["O", 0.5536, 0.0079, 0.5175], ["O", 0.4747, 0.2416, 0.9563], ["Si", 0.4771, 0.9875, 0.6507], ["Si", 0.4104, 0.392, 0.6184], ["O", 0.3756, 0.4552, 0.6599], ["N", 0.0343, 0.4402, 0.4741], ["N", 0.5848, 0.18, 0.4445], ["O", 0.8237, 0.2891, 0.8881], ["O", 0.794, 0.7699, 0.6501], ["N", 0.4155, 0.1922, 0.8414], ["Si", 0.0983, 0.6022, 0.9462], ["O", 0.2244, 0.448, 0.8366], ["N", 0.1099, 0.512, 0.9055], ["Si", 0.2407, 0.4871, 0.883], ["Si", 0.6474, 0.2706, 0.6538], ["O", 0.7848, 0.9674, 0.5272], ["O", 0.4154, 0.9571, 0.8409], ["O", 0.3116, 0.8539, 0.5514], ["Si", 0.8786, 0.5187, 0.5697], ["O", 0.4371, 0.8264, 0.4808], ["Si", 0.991, 0.0512, 0.7818], ["O", 0.2704, 0.8373, 0.8969], ["O", 0.1446, 0.1221, 0.4475], ["O", 0.8383, 0.6532, 0.5613], ["Si", 0.0016, 0.0453, 0.956], ["Si", 0.0571, 0.1897, 0.5541], ["O", 0.6806, 0.9252, 0.4603], ["Si", 0.5749, 0.1743, 0.9264], ["O", 0.4436, 0.1118, 0.5755], ["O", 0.4909, 0.8223, 0.7769], ["N", 0.3483, 0.384, 0.9004], ["O", 0.7775, 0.9881, 0.6809], ["O", 0.9496, 0.3087, 0.6544], ["O", 0.2151, 0.8054, 0.4786], ["O", 0.0859, 0.2458, 0.5979], ["O", 0.2911, 0.9492, 0.9636], ["O", 0.6963, 0.0868, 0.8234], ["O", 0.2439, 0.0445, 0.595], ["Si", 0.3609, 0.5357, 0.5393], ["Si", 0.5846, 0.5447, 0.8448], ["O", 0.236, 0.5276, 0.5164], ["O", 0.1229, 0.3135, 0.7723], ["Si", 0.2345, 0.1306, 0.4865], ["O", 0.0915, 0.6745, 0.6578], ["O", 0.7181, 0.4998, 0.8382], ["O", 0.4741, 0.402, 0.4617], ["O", 0.2144, 0.6885, 0.9522], ["O", 0.6711, 0.1398, 0.5635], ["O", 0.1209, 0.4463, 0.65], ["O", 0.393, 0.2649, 0.7183], ["O", 0.5962, 0.0085, 0.6243], ["O", 0.5712, 0.2792, 0.8916], ["O", 0.5795, 0.6447, 0.4563], ["Si", 0.1142, 0.5576, 0.4913], ["Si", 0.2298, 0.9613, 0.9208], ["Si", 0.781, 0.0617, 0.7867], ["N", 0.6694, 0.6298, 0.7588], ["Si", 0.9142, 0.7197, 0.5255], ["Si", 0.3189, 0.7185, 0.9217], ["O", 0.2383, 0.875, 0.7761], ["O", 0.6886, 0.0264, 0.7504], ["O", 0.8836, 0.9604, 0.7938], ["O", 0.7412, 0.1872, 0.6312], ["Si", 0.5569, 0.6137, 0.9336], ["N", 0.9459, 0.1892, 0.9525], ["Si", 0.9215, 0.3664, 0.4966], ["N", 0.7053, 0.1552, 0.9496], ["O", 0.7308, 0.3757, 0.6702], ["O", 0.2817, 0.0667, 0.8942], ["Si", 0.8944, 0.9606, 0.5582]]}, "structure_after_r2scan": {"lattice_angstrom": [[11.336, 0.0, 0.0], [0.0, 11.336, 0.0], [0.0, 0.0, 33.488]], "sites_fractional": [["Ga", 0.0314, 0.0154, 0.4202], ["Ga", 0.2517, 0.2238, 0.4103], ["Ga", 0.0264, 0.504, 0.4228], ["Ga", 0.2326, 0.7399, 0.4271], ["Ga", 0.5962, 0.0127, 0.4289], ["Ga", 0.7423, 0.251, 0.4258], ["Ga", 0.5296, 0.515, 0.4252], ["Ga", 0.8549, 0.8075, 0.4455], ["As", 0.1311, 0.3728, 0.3777], ["As", 0.3971, 0.1095, 0.3774], ["As", 0.1406, 0.8779, 0.379], ["As", 0.3776, 0.6255, 0.386], ["As", 0.642, 0.389, 0.38], ["As", 0.8781, 0.1289, 0.3837], ["As", 0.6322, 0.8729, 0.3766], ["As", 0.8846, 0.6444, 0.3895], ["Ga", 0.997, 0.2486, 0.338], ["Ga", 0.2588, 0.0037, 0.3364], ["Ga", 0.0044, 0.7538, 0.34], ["Ga", 0.2579, 0.5059, 0.3389], ["Ga", 0.5081, 0.2576, 0.3394], ["Ga", 0.7565, 0.0035, 0.3384], ["Ga", 0.4949, 0.7479, 0.3396], ["Ga", 0.7625, 0.5149, 0.3399], ["As", 0.125, 0.125, 0.2962], ["As", 0.375, 0.375, 0.2962], ["As", 0.125, 0.625, 0.2962], ["As", 0.375, 0.875, 0.2962], ["As", 0.625, 0.125, 0.2962], ["As", 0.875, 0.375, 0.2962], ["As", 0.625, 0.625, 0.2962], ["As", 0.875, 0.875, 0.2962], ["Ga", 0.0, 0.0, 0.2539], ["Ga", 0.25, 0.25, 0.2539], ["Ga", 0.0, 0.5, 0.2539], ["Ga", 0.25, 0.75, 0.2539], ["Ga", 0.5, 0.0, 0.2539], ["Ga", 0.75, 0.25, 0.2539], ["Ga", 0.5, 0.5, 0.2539], ["Ga", 0.75, 0.75, 0.2539], ["As", 0.125, 0.375, 0.2116], ["As", 0.375, 0.125, 0.2116], ["As", 0.125, 0.875, 0.2116], ["As", 0.375, 0.625, 0.2116], ["As", 0.625, 0.375, 0.2116], ["As", 0.875, 0.125, 0.2116], ["As", 0.625, 0.875, 0.2116], ["As", 0.875, 0.625, 0.2116], ["Ga", 0.0, 0.25, 0.1693], ["Ga", 0.25, 0.0, 0.1693], ["Ga", 0.0, 0.75, 0.1693], ["Ga", 0.25, 0.5, 0.1693], ["Ga", 0.5, 0.25, 0.1693], ["Ga", 0.75, 0.0, 0.1693], ["Ga", 0.5, 0.75, 0.1693], ["Ga", 0.75, 0.5, 0.1693], ["As", 0.125, 0.125, 0.1269], ["As", 0.375, 0.375, 0.1269], ["As", 0.125, 0.625, 0.1269], ["As", 0.375, 0.875, 0.1269], ["As", 0.625, 0.125, 0.1269], ["As", 0.875, 0.375, 0.1269], ["As", 0.625, 0.625, 0.1269], ["As", 0.875, 0.875, 0.1269], ["Ga", 0.9993, 0.9941, 0.0839], ["Ga", 0.2488, 0.2455, 0.0885], ["Ga", 0.9931, 0.5056, 0.0825], ["Ga", 0.2504, 0.7473, 0.0841], ["Ga", 0.5067, 0.993, 0.0834], ["Ga", 0.7469, 0.2522, 0.0854], ["Ga", 0.497, 0.5047, 0.0843], ["Ga", 0.7493, 0.7545, 0.0803], ["As", 0.1131, 0.3546, 0.0481], ["As", 0.358, 0.1074, 0.0471], ["As", 0.1022, 0.8445, 0.043], ["As", 0.3782, 0.6283, 0.0403], ["As", 0.6186, 0.374, 0.042], ["As", 0.8625, 0.1214, 0.0457], ["As", 0.6276, 0.8853, 0.0331], ["As", 0.8686, 0.6315, 0.0367], ["Ga", 0.006, 0.2191, 0.0032], ["Ga", 0.2229, 0.9834, 0.0086], ["Ga", 0.9294, 0.772, 0.9815], ["Ga", 0.2392, 0.4853, 0.0126], ["Ga", 0.4553, 0.2624, 0.0145], ["Ga", 0.7623, 0.0191, 0.989], ["Ga", 0.5327, 0.7256, 0.994], ["Ga", 0.6805, 0.4669, 0.9786], ["Si", 0.6902, 0.9073, 0.5057], ["O", 0.5868, 0.4049, 0.7225], ["Si", 0.5527, 0.2651, 0.7266], ["Si", 0.8352, 0.6581, 0.7673], ["O", 0.3418, 0.3728, 0.9859], ["La", 0.9115, 0.4544, 0.8786], ["O", 0.6917, 0.5865, 0.6797], ["O", 0.4216, 0.882, 0.6226], ["N", 0.8442, 0.9662, 0.603], ["Si", 0.053, 0.5447, 0.6355], ["Si", 0.8263, 0.6412, 0.6767], ["Si", 0.5562, 0.6772, 0.7702], ["Si", 0.4078, 0.0576, 0.8691], ["O", 0.1029, 0.5181, 0.9855], ["La", 0.6912, 0.2622, 0.8291], ["O", 0.1632, 0.5084, 0.7652], ["O", 0.8226, 0.4154, 0.6], ["O", 0.5163, 0.6135, 0.8128], ["O", 0.3455, 0.2776, 0.6018], ["Si", 0.8671, 0.8953, 0.6476], ["O", 0.1947, 0.1753, 0.5248], ["O", 0.064, 0.6367, 0.521], ["O", 0.529, 0.2341, 0.5148], ["O", 0.3168, 0.6054, 0.8828], ["Si", 0.3359, 0.8695, 0.4999], ["La", 0.3431, 0.7654, 0.8231], ["O", 0.3484, 0.2218, 0.4642], ["Si", 0.5408, 0.7129, 0.49], ["La", 0.4665, 0.0274, 0.7759], ["O", 0.9844, 0.827, 0.5521], ["N", 0.6615, 0.6349, 0.9685], ["O", 0.0149, 0.0527, 0.5543], ["N", 0.453, 0.7077, 0.9414], ["O", 0.4916, 0.6106, 0.731], ["O", 0.56, 0.9503, 0.6915], ["O", 0.0872, 0.9668, 0.9217], ["O", 0.4501, 0.6298, 0.5144], ["N", 0.2073, 0.2321, 0.675], ["N", 0.5354, 0.4577, 0.9454], ["Si", 0.6793, 0.0315, 0.7011], ["N", 0.6334, 0.1773, 0.6943], ["Si", 0.3681, 0.139, 0.6035], ["O", 0.0823, 0.9715, 0.7437], ["Si", 0.6176, 0.5444, 0.7184], ["O", 0.1503, 0.6056, 0.4459], ["N", 0.3119, 0.0413, 0.7251], ["Si", 0.3069, 0.9025, 0.593], ["Si", 0.8145, 0.2383, 0.9354], ["O", 0.5891, 0.6043, 0.8843], ["Si", 0.731, 0.0662, 0.6029], ["Si", 0.4204, 0.3687, 0.9443], ["Si", 0.868, 0.396, 0.646], ["O", 0.8431, 0.3075, 0.4634], ["Si", 0.1296, 0.8082, 0.6543], ["N", 0.9192, 0.5333, 0.6593], ["O", 0.0268, 0.5112, 0.5889], ["O", 0.5627, 0.3161, 0.6268], ["Si", 0.0218, 0.2278, 0.7974], ["O", 0.0073, 0.8824, 0.6556], ["N", 0.4377, 0.4757, 0.5761], ["O", 0.9662, 0.9168, 0.4547], ["O", 0.0786, 0.0968, 0.8133], ["O", 0.8684, 0.4489, 0.5261], ["O", 0.8657, 0.7169, 0.4895], ["N", 0.4106, 0.1004, 0.6508], ["Si", 0.3225, 0.1489, 0.6905], ["La", 0.2717, 0.4267, 0.7077], ["Si", 0.1319, 0.4115, 0.7982], ["O", 0.5069, 0.4071, 0.8397], ["Si", 0.218, 0.9296, 0.7327], ["Si", 0.1122, 0.2875, 0.642], ["O", 0.6402, 0.7777, 0.5179], ["N", 0.906, 0.1488, 0.7733], ["N", 0.999, 0.3609, 0.8215], ["O", 0.5058, 0.0487, 0.9063], ["O", 0.2024, 0.8397, 0.6942], ["Si", 0.4969, 0.2571, 0.4683], ["O", 0.0982, 0.0784, 0.9899], ["O", 0.8782, 0.6772, 0.7207], ["O", 0.9839, 0.2587, 0.5265], ["O", 0.8001, 0.3743, 0.9538], ["Si", 0.4433, 0.3017, 0.8656], ["N", 0.8953, 0.9316, 0.9688], ["Si", 0.5697, 0.1199, 0.5395], ["O", 0.9792, 0.6707, 0.9414], ["O", 0.5742, 0.2195, 0.7709], ["O", 0.3262, 0.0101, 0.4909], ["O", 0.1981, 0.835, 0.6131], ["O", 0.5844, 0.0039, 0.5111], ["O", 0.4723, 0.2295, 0.9569], ["Si", 0.4983, 0.9787, 0.6476], ["Si", 0.4356, 0.387, 0.6157], ["O", 0.3957, 0.4481, 0.6569], ["N", 0.0455, 0.4345, 0.4741], ["N", 0.5961, 0.1729, 0.4412], ["O", 0.8212, 0.2682, 0.8871], ["O", 0.8168, 0.7608, 0.6502], ["N", 0.4223, 0.178, 0.8402], ["Si", 0.0982, 0.59, 0.9442], ["O", 0.2289, 0.4353, 0.8349], ["N", 0.1115, 0.5002, 0.9035], ["Si", 0.2426, 0.4731, 0.8815], ["Si", 0.6685, 0.262, 0.6532], ["O", 0.8094, 0.9502, 0.5265], ["O", 0.4229, 0.944, 0.8398], ["O", 0.3345, 0.8526, 0.5483], ["Si", 0.8914, 0.5023, 0.5696], ["O", 0.457, 0.8258, 0.4772], ["Si", 0.0047, 0.024, 0.779], ["O", 0.2714, 0.8238, 0.8951], ["O", 0.1584, 0.1216, 0.4459], ["O", 0.8605, 0.6406, 0.5637], ["Si", 0.0008, 0.0327, 0.9543], ["Si", 0.0747, 0.1821, 0.5523], ["O", 0.7147, 0.909, 0.4574], ["Si", 0.5707, 0.1595, 0.9271], ["O", 0.4683, 0.0988, 0.5716], ["O", 0.5142, 0.809, 0.7773], ["N", 0.3457, 0.3674, 0.8996], ["O", 0.7972, 0.979, 0.68], ["O", 0.9707, 0.2983, 0.6528], ["O", 0.2328, 0.8013, 0.4773], ["O", 0.1061, 0.2382, 0.5956], ["O", 0.2906, 0.9383, 0.9618], ["O", 0.7133, 0.0665, 0.8217], ["O", 0.2669, 0.0416, 0.5915], ["Si", 0.3805, 0.5286, 0.5373], ["Si", 0.5892, 0.5269, 0.8441], ["O", 0.2559, 0.5108, 0.5142], ["O", 0.1398, 0.2827, 0.7731], ["Si", 0.2513, 0.1273, 0.4845], ["O", 0.1112, 0.6657, 0.6507], ["O", 0.7212, 0.4785, 0.8373], ["O", 0.491, 0.3963, 0.4606], ["O", 0.2135, 0.677, 0.9502], ["O", 0.6965, 0.1287, 0.5609], ["O", 0.1425, 0.4358, 0.6476], ["O", 0.4105, 0.2516, 0.7158], ["O", 0.6181, 0.9987, 0.6215], ["O", 0.5694, 0.2643, 0.8924], ["O", 0.5933, 0.6399, 0.4532], ["Si", 0.1316, 0.5471, 0.4918], ["Si", 0.2296, 0.9481, 0.9188], ["Si", 0.796, 0.042, 0.7844], ["N", 0.6893, 0.6158, 0.7583], ["Si", 0.9411, 0.7072, 0.5296], ["Si", 0.3197, 0.7055, 0.9203], ["O", 0.2666, 0.8594, 0.772], ["O", 0.7005, 0.0106, 0.7487], ["O", 0.8944, 0.9348, 0.7894], ["O", 0.7611, 0.18, 0.6294], ["Si", 0.5575, 0.6017, 0.9319], ["N", 0.9441, 0.1753, 0.9509], ["Si", 0.9334, 0.3579, 0.4961], ["N", 0.7022, 0.1393, 0.9493], ["O", 0.7543, 0.3627, 0.6716], ["O", 0.2797, 0.052, 0.891], ["Si", 0.9174, 0.95, 0.5585]]}, "definitions": "The barrier for holes is the channel's valence edge less the insulator's, and that for electrons is the insulator's conduction edge less the channel's. By our own rule, the glass's valence edge passes over one filled level for every 20 anions, which in oxides usually puts it 0.2 to 0.7 eV under the highest, and with nitrogen can put it further. Its conduction edge passes over up to as many empty levels that are spread over fewer than ten atoms.", "run_times": ["r²SCAN and HSE06 on the channel's crystal in our DFT code (8 atoms): 46 s on 16 vCPUs (Intel Xeon).", "melt, quench and vibrations of the glass with PET-MAD, 6 runs (111 atoms): 949 to 2,438 s each on 4 vCPUs (AMD EPYC, Intel Xeon).", "r²SCAN relaxation of the glass in our DFT code, 6 runs (111 atoms): 104 to 341 s each on 16 vCPUs (AMD EPYC, Intel Xeon).", "levels of the glass in our DFT code, once with HSE06 and twice with dielectric-dependent PBE0, 6 runs (111 atoms): 205 to 1,278 s each on 16 vCPUs (AMD EPYC, Intel Xeon).", "melt and quench of the insulator on the channel with PET-MAD, 10 runs (246 atoms): 539 to 1,378 s each on 16 vCPUs (AMD EPYC, Intel Xeon).", "r²SCAN relaxation of the stack in our DFT code, 10 runs (246 atoms): 223 to 538 s each on 16 vCPUs (AMD EPYC, Intel Xeon)."]}